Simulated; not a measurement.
{"material": "amorphous SiO₂/largely crystalline HfO₂ with an oxide layer of 75% Ac and 25% Pm", "family": "dipole layers between amorphous silica and largely crystalline hafnia", "design": {"dopant": "Ac", "codopant": "Pm", "share": 25}, "added_cations_1e14_per_cm2": {"Ac": 5.44, "Pm": 1.81}, "method": "Learned potentials made this structure. NEP89 quenched the two films, and PET-MAD relaxed them, and then, with every mass set to 25 u, melted the middle of the stack at 5000 K, held it at 3200 K for 4.5 ps, cooled it to 1400 K in 9 ps and then to 100 K, and relaxed it. r²SCAN in our DFT code at 500 eV (PAW, Γ point, dipole correction) then relaxed it for up to 12 steps, towards 0.12 eV/Å. Atoms tagged 0 stayed where the potentials put them, and those tagged 2 moved as one body. The undoped stacks' and crystalline oxides' values were calculated beforehand in our DFT code, with the same PAW files. A threshold shift is the vacuum step of a blank, which is the same stack with a layer of HfO₂, less this stack's. The learned potential is poor for open 4f shells, so it melted La in place of Pm, and only the DFT relaxation tells the two apart. There Pm is trivalent, with its 4f electrons held in the core, so their levels are left out of the gap.", "check_against_measurements": "This method missed its check: for six elements, differences between mean shifts were 0.32 V off, where 0.25 was allowed and predicting no change gives 0.44. That supports a large change's direction, and not its size. The other quantities are unchecked. No measured shift was compared for Ac. No measured shift was compared for Pm.", "limits": "There is no silicon channel, gate metal or fixed charge, and the layer was put at the interface by hand. The potentials have no explicit long-range electrostatics. PET-MAD's energies favour large dipoles more than r²SCAN's do, so it probably exaggerates differences between layers. The slab's free faces can set its gap. The melt's height is fixed by an assumed volume for each oxide, which the added thickness mostly repeats.", "note": "This is one small glass. Its step scatters from glass to glass by 0.6 to 1.2 V, depending on the layer, so only the mean of many is a prediction. A state's shares are as our DFT code divides it among the atoms, and another division would give other shares.", "caution": "Some of these results are doubtful; see the notes after them.", "zero_of_the_shifts": "The blank only adds HfO₂ to HfO₂, which should shift nothing, yet its vacuum step lies 0.26 ± 0.05 V from that of the stack with no layer, for an unknown cause. So the zero of these shifts is unsure by about that much, and those from the blank were mostly more negative than the measured ones.", "threshold_shift_of_all_cells_V": {"mean": -0.536, "standard_error": 0.059, "cells": 127, "mean_from_the_stack_with_no_layer": -0.267}, "r2SCAN": {"vacuum_step_hafnia_less_silica_eV": -0.017, "slab_gap_eV": 3.478, "highest_filled_state_shares": {"O": 0.96, "Si": 0.0, "Hf": 0.04, "Ac": 0.0, "Pm": 0.0}, "lowest_empty_state_shares": {"O": 0.56, "Si": 0.43, "Hf": 0.0, "Ac": 0.0, "Pm": 0.01}, "threshold_shift_V": -0.934, "largest_force_left_eV_per_angstrom": 0.102, "dopants": {"Ac": {"effective_coordination_number": 6.14, "oxygen_bond_angstrom": 2.556, "share_of_its_oxygens_on_Si": 0.38, "share_of_its_oxygens_on_Hf": 0.69}, "Pm": {"effective_coordination_number": 4.97, "oxygen_bond_angstrom": 2.326, "share_of_its_oxygens_on_Si": 0.83, "share_of_its_oxygens_on_Hf": 0.08}}, "Si_O_Si_bridges": 40, "oxygens_on_one_Si": 15, "O_O_bonds": 0}, "structure_from_the_learned_potentials": {"cell_angstrom": [10.5, 10.5, 30.0], "elements": "O O O O Si O O Si O O O Si O O Si O O Si O O O O O O O O O O Si O Si O Si O O Si O Si O O O O Si O Si O O Si O O Si Si Si O O Si O O O O O Si Si O Si Si O Si Si Si O O O O O O O O O O Hf Hf Hf Hf Hf O Hf O O Hf Hf O O O O O O O O Hf O O O Hf Hf O Hf O O Hf Hf O Hf O O Hf O O O O O O Hf O O Hf Hf Hf O O Hf Hf Hf O Hf O O O O O O O O O O Ac O O O O O Ac O O Ac O O O Ac Ac Ac Pm Pm O", "tags": "01000010101100001000110010110110011101110110101010101000111111100011011021212121222121112212122222112212122111122221211112211211211122221111122111111111111111111111", "positions_angstrom": [[1.927, 1.31, 7.843], [6.301, 6.772, 12.266], [3.949, 4.829, 6.072], [0.362, 1.265, 5.722], [1.901, 1.433, 6.21], [4.692, 8.739, 5.588], [6.6, 4.258, 13.258], [2.369, 4.428, 6.202], [2.857, 2.194, 15.046], [0.579, 6.617, 7.645], [0.677, 8.299, 16.129], [5.683, 3.53, 12.088], [9.398, 4.539, 7.423], [5.057, 4.369, 8.272], [8.849, 8.543, 6.267], [2.846, 0.21, 5.696], [2.503, 9.068, 11.078], [0.757, 1.27, 8.959], [10.086, 7.746, 5.546], [2.122, 8.178, 6.066], [0.351, 8.953, 9.525], [9.247, 5.342, 12.02], [7.41, 8.107, 5.634], [7.438, 3.297, 8.648], [4.923, 2.313, 9.594], [5.612, 6.641, 6.881], [5.099, 7.926, 9.815], [3.798, 6.446, 11.564], [5.364, 5.053, 6.841], [9.564, 1.364, 12.265], [8.169, 0.173, 14.672], [6.166, 9.104, 7.706], [8.04, 3.655, 7.171], [3.79, 0.734, 11.668], [0.085, 5.067, 9.745], [9.223, 8.584, 9.415], [9.86, 1.13, 8.155], [1.843, 2.831, 16.114], [6.084, 1.92, 11.814], [1.096, 1.48, 10.412], [2.357, 2.89, 5.648], [8.619, 9.772, 10.45], [6.443, 5.941, 13.664], [6.804, 4.389, 6.36], [0.974, 8.605, 11.02], [1.598, 4.3, 7.657], [5.84, 4.716, 16.877], [5.981, 8.136, 6.398], [8.291, 9.849, 13.247], [1.528, 5.65, 5.447], [5.071, 1.177, 10.736], [9.491, 1.085, 6.568], [5.945, 3.549, 9.3], [8.904, 10.156, 6.116], [3.611, 9.394, 7.894], [0.962, 7.053, 6.128], [7.286, 9.755, 15.733], [0.786, 7.018, 11.359], [8.971, 7.176, 10.158], [4.824, 8.838, 12.274], [6.092, 4.303, 10.721], [9.191, 10.324, 11.957], [5.026, 7.435, 11.405], [8.875, 8.168, 7.841], [4.966, 9.235, 8.785], [0.256, 5.11, 8.161], [4.221, 3.521, 12.729], [9.966, 6.099, 10.87], [3.306, 9.262, 6.294], [3.481, 9.692, 12.234], [5.391, 10.414, 9.808], [8.444, 2.309, 6.347], [2.495, 6.53, 24.491], [2.493, 10.39, 20.808], [2.491, 1.281, 24.494], [7.839, 5.528, 18.768], [5.993, 8.97, 24.55], [1.315, 6.264, 18.461], [4.24, 1.32, 22.54], [4.812, 8.628, 17.978], [9.494, 5.159, 23.02], [4.243, 2.574, 24.124], [0.744, 7.822, 24.121], [1.257, 6.433, 16.292], [7.742, 7.823, 24.121], [2.379, 4.245, 16.775], [0.675, 8.954, 20.381], [9.606, 10.204, 20.874], [7.742, 1.323, 22.539], [0.743, 2.572, 24.122], [2.322, 1.15, 19.226], [2.494, 8.971, 24.553], [0.848, 10.05, 18.769], [0.745, 4.044, 22.733], [0.739, 1.322, 22.538], [2.493, 3.722, 24.551], [9.492, 6.527, 24.492], [7.74, 6.572, 22.537], [1.645, 1.693, 17.334], [4.916, 6.631, 16.801], [5.991, 6.529, 24.491], [9.493, 3.718, 24.545], [2.933, 8.016, 20.256], [2.495, 10.409, 23.025], [5.909, 10.218, 17.143], [5.993, 1.28, 24.494], [5.993, 5.159, 23.021], [6.804, 7.313, 16.884], [6.103, 1.71, 17.385], [7.518, 6.614, 20.494], [4.412, 9.398, 19.951], [7.743, 9.296, 22.734], [5.993, 10.409, 23.024], [9.494, 8.967, 24.545], [5.994, 3.721, 24.548], [7.814, 0.534, 20.333], [4.241, 6.57, 22.535], [9.218, 5.429, 20.904], [5.807, 7.837, 20.345], [0.402, 3.794, 18.92], [6.01, 5.298, 20.846], [4.243, 4.044, 22.734], [4.243, 7.821, 24.122], [0.856, 5.646, 14.595], [9.551, 0.243, 15.586], [7.743, 2.574, 24.122], [7.757, 5.511, 16.534], [2.333, 4.517, 18.888], [4.243, 9.294, 22.735], [2.645, 5.183, 20.797], [9.975, 5.596, 19.074], [4.162, 6.456, 20.486], [9.495, 10.409, 23.022], [0.747, 9.295, 22.735], [2.493, 5.158, 23.021], [7.742, 4.045, 22.733], [5.909, 0.063, 20.789], [9.682, 7.702, 19.647], [7.995, 2.267, 19.525], [8.281, 3.642, 16.263], [7.679, 10.138, 18.536], [9.493, 1.277, 24.494], [0.742, 6.57, 22.537], [4.155, 5.674, 18.589], [2.681, 9.91, 13.598], [2.538, 9.821, 15.983], [4.722, 0.166, 15.671], [0.144, 9.52, 12.082], [7.507, 1.625, 14.51], [3.899, 0.304, 18.539], [5.184, 6.116, 14.683], [5.91, 3.449, 19.039], [3.349, 2.843, 19.388], [7.82, 6.009, 14.549], [9.096, 8.662, 17.14], [0.355, 2.916, 15.528], [1.089, 3.646, 12.637], [3.122, 7.25, 16.123], [9.356, 3.798, 13.697], [9.425, 2.033, 17.353], [5.383, 2.538, 15.194], [2.55, 5.316, 13.01], [1.489, 1.564, 12.726], [9.659, 6.149, 17.033]]}, "structure_after_r2SCAN": {"cell_angstrom": [10.5, 10.5, 30.0], "elements": "O O O O Si O O Si O O O Si O O Si O O Si O O O O O O O O O O Si O Si O Si O O Si O Si O O O O Si O Si O O Si O O Si Si Si O O Si O O O O O Si Si O Si Si O Si Si Si O O O O O O O O O O Hf Hf Hf Hf Hf O Hf O O Hf Hf O O O O O O O O Hf O O O Hf Hf O Hf O O Hf Hf O Hf O O Hf O O O O O O Hf O O Hf Hf Hf O O Hf Hf Hf O Hf O O O O O O O O O O Ac O O O O O Ac O O Ac O O O Ac Ac Ac Pm Pm O", "tags": "01000010101100001000110010110110011101110110101010101000111111100011011021212121222121112212122222112212122111122221211112211211211122221111122111111111111111111111", "positions_angstrom": [[1.927, 1.31, 7.843], [6.214, 6.728, 12.158], [3.949, 4.829, 6.072], [0.362, 1.265, 5.722], [1.901, 1.433, 6.21], [4.692, 8.739, 5.588], [6.355, 4.232, 13.227], [2.369, 4.428, 6.202], [2.685, 1.97, 14.732], [0.579, 6.617, 7.645], [0.448, 7.898, 15.821], [5.465, 3.574, 12.018], [9.398, 4.539, 7.423], [5.057, 4.369, 8.272], [8.849, 8.543, 6.267], [2.846, 0.21, 5.696], [2.425, 8.938, 10.978], [0.757, 1.27, 8.959], [10.086, 7.746, 5.546], [2.122, 8.178, 6.066], [0.298, 8.781, 9.498], [9.019, 5.234, 11.893], [7.41, 8.107, 5.634], [7.438, 3.297, 8.648], [4.9, 2.277, 9.546], [5.612, 6.641, 6.881], [5.055, 7.904, 9.764], [3.689, 6.388, 11.468], [5.364, 5.053, 6.841], [9.413, 1.205, 12.19], [7.96, -0.181, 14.479], [6.166, 9.104, 7.706], [8.04, 3.655, 7.171], [3.641, 0.668, 11.595], [0.058, 5.035, 9.731], [9.178, 8.506, 9.396], [9.86, 1.13, 8.155], [1.608, 2.467, 15.812], [5.87, 1.941, 11.855], [1.088, 1.212, 10.423], [2.357, 2.89, 5.648], [8.543, 9.716, 10.319], [6.333, 5.928, 13.57], [6.804, 4.389, 6.36], [0.9, 8.486, 10.993], [1.598, 4.3, 7.657], [5.596, 4.411, 16.561], [5.981, 8.136, 6.398], [8.094, 9.596, 13.009], [1.528, 5.65, 5.447], [4.945, 1.16, 10.73], [9.491, 1.085, 6.568], [5.93, 3.513, 9.282], [8.904, 10.156, 6.116], [3.611, 9.394, 7.894], [0.962, 7.053, 6.128], [7.036, 9.367, 15.461], [0.654, 6.902, 11.38], [8.862, 7.096, 10.097], [4.703, 8.785, 12.216], [6.051, 4.277, 10.686], [9.069, 10.176, 11.848], [4.91, 7.381, 11.35], [8.875, 8.168, 7.841], [4.966, 9.235, 8.785], [0.256, 5.11, 8.161], [3.963, 3.583, 12.516], [9.82, 6.019, 10.836], [3.306, 9.262, 6.294], [3.344, 9.616, 12.151], [5.368, 10.405, 9.822], [8.444, 2.309, 6.347], [2.223, 6.163, 24.22], [2.207, 10.06, 20.544], [2.219, 0.914, 24.223], [7.61, 5.083, 18.536], [5.721, 8.603, 24.278], [1.092, 5.902, 18.25], [3.968, 0.954, 22.268], [4.52, 8.342, 17.685], [9.222, 4.792, 22.748], [3.971, 2.207, 23.853], [0.472, 7.456, 23.85], [1.017, 6.05, 16.058], [7.47, 7.456, 23.85], [2.02, 3.894, 16.523], [0.44, 8.617, 20.091], [9.358, 9.848, 20.608], [7.47, 0.956, 22.268], [0.472, 2.206, 23.851], [2.061, 0.822, 18.952], [2.222, 8.604, 24.282], [0.62, 9.683, 18.461], [0.473, 3.677, 22.462], [0.467, 0.955, 22.266], [2.222, 3.355, 24.28], [9.22, 6.16, 24.22], [7.468, 6.206, 22.266], [1.441, 1.332, 17.031], [4.708, 6.362, 16.614], [5.72, 6.163, 24.22], [9.222, 3.352, 24.274], [2.668, 7.68, 19.969], [2.224, 10.042, 22.754], [5.711, 9.909, 16.884], [5.721, 0.914, 24.223], [5.721, 4.792, 22.749], [6.618, 6.997, 16.876], [5.978, 1.396, 17.111], [7.243, 6.224, 20.207], [4.159, 9.055, 19.677], [7.471, 8.929, 22.462], [5.721, 10.043, 22.753], [9.222, 8.6, 24.274], [5.722, 3.354, 24.277], [7.575, 0.188, 20.073], [3.969, 6.204, 22.263], [8.945, 5.076, 20.662], [5.531, 7.468, 20.042], [0.163, 3.417, 18.7], [5.732, 4.942, 20.592], [3.971, 3.677, 22.463], [3.971, 7.454, 23.85], [0.721, 5.292, 14.324], [9.342, -0.172, 15.372], [7.472, 2.207, 23.851], [7.528, 5.208, 16.348], [2.075, 4.149, 18.626], [3.971, 8.927, 22.464], [2.377, 4.828, 20.551], [9.753, 5.232, 18.847], [3.88, 6.103, 20.215], [9.223, 10.042, 22.751], [0.475, 8.928, 22.464], [2.222, 4.792, 22.75], [7.471, 3.679, 22.461], [5.666, -0.317, 20.531], [9.473, 7.342, 19.391], [7.752, 1.93, 19.316], [8.122, 3.394, 15.944], [7.468, 9.857, 18.266], [9.222, 0.91, 24.223], [0.47, 6.203, 22.266], [3.912, 5.289, 18.349], [2.458, 9.788, 13.455], [2.339, 9.387, 15.865], [4.505, -0.117, 15.46], [0.034, 9.405, 12.016], [7.362, 1.3, 14.377], [3.67, 0.002, 18.313], [5.093, 6.216, 14.568], [5.656, 3.107, 18.77], [3.103, 2.494, 19.131], [7.712, 5.93, 14.438], [8.899, 8.325, 16.906], [0.168, 2.402, 15.086], [0.885, 3.427, 12.279], [2.872, 6.867, 15.978], [9.137, 3.571, 13.488], [9.1, 1.663, 17.057], [5.201, 2.233, 14.931], [2.216, 5.121, 12.629], [1.248, 1.384, 12.751], [9.46, 5.777, 16.828]]}, "notes_on_the_results": {"known_limit": "Where our DFT code holds a lanthanide's 4f shell in the core, it uses pslibrary's PAW files with an added f projector. That projector was set by agreement with VASP, so a repeat in VASP isn't wholly independent. "}, "run_times": ["melt and quench of 2 cells with the learned potential PET-MAD, 64 runs (164 atoms): 2,032 to 6,404 s each on 4 vCPUs (AMD EPYC, Intel Xeon).", "r²SCAN relaxation in our DFT code, 127 runs (164 atoms): 385 to 2,608 s each on 16 vCPUs (AMD EPYC, Intel Xeon).", "HSE06 single point in our DFT code, 4 runs (164 atoms): 927 to 1,540 s each on 16 vCPUs (AMD EPYC)."]}